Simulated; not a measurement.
{"formula": "InAs", "space_group": "F-43m", "property": "a dopant's or impurity's charge states, levels and formation energy", "of": {"defect": "interstitial Pd"}, "series": ["Guests between the atoms in InAs (F-43m)", "Pd between the atoms in different crystals"], "results": {"r²SCAN+rVV10": {"method": {"name": "r²SCAN+rVV10 supercell at one k-point, searched from several starting structures in PBEsol, corrected for its size, and set against HSE06's band edges, with the energies of the states that are stable or nearly so from a larger supercell of 128 atoms at four k-points", "program": "VASP 6.6.1 for the supercells and the alignment of the band edges, and our DFT code for the host's permittivities, gap in HSE06 and competing phases, with our own scripts for the search, the relaxations and the size correction", "known_error": "As it's run here, against 10 measured levels of interstitials (all in Si or Ge), this method was 0.08 eV off on average, or 7% of the gap (18% at worst), where guessing mid-gap is 27% off. Any that it didn't find in the gap (2) count as at its edge. That passed our mark. As it's run here, against 33 measured levels of 4d and 5d metals on a site (21 in Si or Ge), this method was 0.18 eV off on average, or 14% of the gap (35% at worst), and mostly too high, where guessing mid-gap is 26% off. Any that it didn't find in the gap (5) count as at its edge. That passed our mark. For impurities of all sorts it missed our pass mark in Ge, since it lacked over a fifth of the levels and it often mistook the change from one guest to another: 29 levels were 24% of the gap off on average, and mostly too high. The tests of the method as it's run here weren't blind: the calculation, and our rules for which values count, were refined after results on those cases had been seen, though nothing was fitted to them. Formation energies were checked only for 8 interstitial 3d metals in Si, and were 0.43 eV (16%) from measured ones on average, and mostly too low.", "formation_energies": "They are VASP's, all lowered by 0.05 eV, which is our DFT code's difference from it on single points at a charge of 0, each with its own elements. That is because VASP's PAW files here are lighter."}, "values": {"host_band_gap_in_HSE06_eV": 0.43, "stable_charges": [0], "further_charges_may_be_stable": true, "transition_levels": [], "formation_energy_with_fermi_level_at_valence_band_top_eV": {"+3": 2.12, "+2": 1.62, "0": 1.49}, "formation_energy_with_fermi_level_in_mid_gap_eV": 1.49, "growth_for_these_energies": {"favours_the_defect": "most", "chemical_potentials_from_elements_at_0_K_eV": {"Pd": -0.66}, "in_equilibrium_with": ["solid PdAs₂ from the Materials Project", "solid PdIn from the Materials Project"]}}, "bader_charges": {"method": "Bader's partition of r²SCAN+rVV10's density in our DFT code, on VASP's structures and spins, in units of e. They are usually much smaller than formal charges.", "by_the_cell's_charge": {"0": {"guest": -0.33, "nearest_neighbours": [{"element": "In", "count": 3, "mean_charge": 0.85, "in_the_perfect_crystal": 0.84}, {"element": "As", "count": 3, "mean_charge": -0.79, "in_the_perfect_crystal": -0.84}]}}}, "second_code": {"method": "Our DFT code repeated the stable states in r²SCAN+rVV10 as single points on VASP's structures and spins, with its own PAW files and its own energies of the elements. It then searched each for a lower electronic state, with the spin free and the atoms held. The structures, the band edges, any change in a larger supercell and any hydrogen-like estimate are taken from the first calculation, so those aren't checked.", "formation_energy_from_the_elements_in_mid_gap": {"VASP_eV": 0.89, "dft_eV": 0.83, "difference_as_percent": -5.9}, "search_by_charge": {"0": "It found no state more than 0.05 eV lower."}}}, "HSE06": {"method": {"name": "HSE06 supercell at one k-point, with the atoms relaxed from where r²SCAN+rVV10 left them after a search in PBEsol, and corrected for its size, with r²SCAN+rVV10's changes of energy in a larger supercell of 128 atoms at four k-points", "program": "Our DFT code, after the semilocal runs in VASP 6.6.1, with our own scripts for the search, the relaxations and the size correction", "known_error": "As it's run here, against 9 measured levels of interstitials (all in Si or Ge), this method was 0.13 eV off on average, or 12% of the gap (28% at worst), where guessing mid-gap is 26% off. Any that it didn't find in the gap (2) count as at its edge. That missed our pass mark, since it lacked over a fifth of the levels. It gave no value for 1 more. As it's run here, against 33 measured levels of 4d and 5d metals on a site (21 in Si or Ge), this method was 0.12 eV off on average, or 10% of the gap (32% at worst), and mostly too high, where guessing mid-gap is 26% off. Any that it didn't find in the gap (6) count as at its edge. That passed our mark. For impurities of all sorts it missed our pass mark in Ge, since it lacked over a fifth of the levels and it often mistook the change from one guest to another: 30 levels were 24% of the gap off on average, and mostly too high. The tests of the method as it's run here weren't blind: the calculation, and our rules for which values count, were refined after results on those cases had been seen, though nothing was fitted to them."}, "values": {"host_band_gap_eV": 0.43, "stable_charges": [1, 0], "further_charges_may_be_stable": true, "transition_levels": [{"charges": "+1/0", "above_valence_band_eV": 0.06, "below_conduction_band_eV": 0.36}]}}, "DD-RSH-CAM": {"method": {"name": "DD-RSH-CAM supercell at one k-point, with the atoms relaxed from where r²SCAN+rVV10 left them after a search in PBEsol, and corrected for its size, with r²SCAN+rVV10's changes of energy in a larger supercell of 128 atoms at four k-points", "program": "Our DFT code, after the semilocal runs in VASP 6.6.1, with our own scripts for the search, the relaxations and the size correction", "known_error": "As it's run here, against 9 measured levels of interstitials (all in Si or Ge), this method was 0.23 eV off on average, or 20% of the gap (54% at worst), and mostly too high, where guessing mid-gap is 26% off. Any that it didn't find in the gap (2) count as at its edge. That missed our pass mark, since it lacked over a fifth of the levels. It gave no value for 1 more. As it's run here, against 31 measured levels of 4d and 5d metals on a site (21 in Si or Ge), this method was 0.17 eV off on average, or 13% of the gap (32% at worst), and mostly too high, where guessing mid-gap is 25% off. Any that it didn't find in the gap (6) count as at its edge. That passed our mark. It gave no value for 2 more. For impurities of all sorts it missed our pass mark in Ge, since it lacked over a fifth of the levels and it often mistook the change from one guest to another: 30 levels were 23% of the gap off on average, and mostly too high. The tests of the method as it's run here weren't blind: the calculation, and our rules for which values count, were refined after results on those cases had been seen, though nothing was fitted to them."}, "values": {"host_band_gap_eV": 0.53, "stable_charges": [1, 0], "further_charges_may_be_stable": true, "transition_levels": [{"charges": "+1/0", "above_valence_band_eV": 0.08, "below_conduction_band_eV": 0.45}]}}}, "agreement": "The functionals r²SCAN+rVV10, HSE06 and DD-RSH-CAM disagree on whether this defect can turn positive (a donor level): in r²SCAN+rVV10 it is stable at a charge of 0; in HSE06 and DD-RSH-CAM at +1 and 0. A level counts here however deep it is, and needn't dope the crystal. In r²SCAN+rVV10 a state at a disputed charge isn't counted, so that difference may not be real. Further charges may be stable in each. The one level that can be compared is (+1/0): HSE06 and DD-RSH-CAM put it 14% and 15% of the way up their gaps, and differ by 1% of the gap. These results aren't independent: the hybrids start from r²SCAN+rVV10's structures and spins, or from each other's, and try no other charge, and r²SCAN+rVV10 takes HSE06's band edges.", "formation_energy_from_the_elements_in_mid_gap": {"about": "The guest comes from its element at 0 K, and any atom that it replaces returns to its own, so no compound limits their chemical potentials. The Fermi level is in the middle of HSE06's gap, and each method has its own lowest charge there. The elements have r²SCAN's structures and magnetic orders in each method, but for weak moments and moves worth under 0.05 eV, and any change that r²SCAN found in a larger supercell is added in each. Unless it's noted otherwise, the r²SCAN and rev-vdW-DF2 values are VASP's, shifted by our DFT code's difference from it on single points in r²SCAN. The HSE06 value comes from the same code and supercells as its levels, with no dispersion forces. The rev-vdW-DF2 value comes from single points in VASP on r²SCAN's structures and spins, at each charge within 0.5 eV of the lowest in r²SCAN. HSE06's and rev-vdW-DF2's formation energies haven't been checked against measurements. HSE06's value rests on elemental Pd, and a hybrid is poorly suited to a metal with partly filled d bands.", "r²SCAN+rVV10": {"program": "VASP, shifted towards our DFT code", "charge": 0, "energy_eV": 0.83}, "HSE06": {"program": "our DFT code", "charge": 0, "energy_eV": 0.48, "by_charge_with_fermi_level_at_valence_band_top_eV": {"+1": 0.41, "0": 0.48}}, "rev-vdW-DF2": {"program": "VASP, shifted towards our DFT code", "charge": 0, "energy_eV": 0.86}, "agreement": {"on_the_sign": "they agree", "spread_eV": 0.38, "spread_as_percent_of_the_mean_size": 53}}, "explaining_quantities": {"about": "These are for the first supercell, and the charges that came out stable, except those whose energy is only an estimate. Each functional relaxes from the last one's structure, and stops once it's predicted to gain under 8 meV more (16 in r²SCAN, after its first step), so distances may be a few hundredths of an Å off its own minimum, or still the last one's. One k-point can split bonds that should be equal, by as much as 6% for a soft centre in a narrow gap, and so a splitting of that size doesn't show a real distortion. A guest's move off its site may be false too. Orbitals are Kohn–Sham ones at the supercell's one k-point, which misses the band edges, and count from that functional's own valence-band top with no correction for the cell's charge, so they aren't transition levels. The nearest atoms needn't all be bonded.", "host_band_edges_on_r²SCAN+rVV10's_structure_with_the_mean_potentials_aligned": {"r²SCAN+rVV10": {"valence_band_top_eV": 0.0, "conduction_band_bottom_eV": 0.13}, "HSE06": {"valence_band_top_eV": -0.16, "conduction_band_bottom_eV": 0.26}}, "host_static_permittivity_in_HSE06_principal_values": [14.7, 14.7, 14.7], "r²SCAN+rVV10": {"moments_and_shares": "within VASP's atomic spheres", "by_charge": {"0": {"no_atom_moved_in_this_functional": true, "nearest_atoms_Å": {"As": [2.56, 2.56, 2.56], "In": [2.69, 2.72, 2.72]}, "largest_move_of_a_host_atom_Å": 0.13, "the_cell's_moment_μB": 0, "highest_filled_orbital": {"eV": 0.08, "percent_on_the_guest": 22}, "lowest_empty_orbital": {"eV": 1.56, "percent_on_the_guest": 2}}}}, "HSE06": {"moments_and_shares": "Hirshfeld's and Voronoi's, in our DFT code", "by_charge": {"+1": {"nearest_atoms_Å": {"As": [2.54, 2.54, 2.56], "In": [2.74, 2.74, 2.75]}, "largest_move_of_a_host_atom_Å": 0.14, "the_cell's_moment_μB": 1, "moment_on_the_guest_μB": 0.2, "highest_filled_orbital": {"eV": -0.11, "percent_on_the_guest": 4}, "lowest_empty_orbital": {"eV": 0.38, "percent_on_the_guest": 18}}, "0": {"nearest_atoms_Å": {"As": [2.57, 2.57, 2.57], "In": [2.7, 2.71, 2.72]}, "largest_move_of_a_host_atom_Å": 0.1, "the_cell's_moment_μB": 0, "highest_filled_orbital": {"eV": 0.0, "percent_on_the_guest": 10}, "lowest_empty_orbital": {"eV": 1.96, "percent_on_the_guest": 1}}}}, "DD-RSH-CAM": {"moments_and_shares": "Hirshfeld's and Voronoi's, in our DFT code", "by_charge": {"+1": {"nearest_atoms_Å": {"As": [2.54, 2.55, 2.56], "In": [2.74, 2.74, 2.75]}, "largest_move_of_a_host_atom_Å": 0.13, "the_cell's_moment_μB": 1, "moment_on_the_guest_μB": 0.2, "highest_filled_orbital": {"eV": -0.12, "percent_on_the_guest": 3}, "lowest_empty_orbital": {"eV": 0.44, "percent_on_the_guest": 16}}, "0": {"nearest_atoms_Å": {"As": [2.57, 2.57, 2.57], "In": [2.7, 2.71, 2.72]}, "largest_move_of_a_host_atom_Å": 0.1, "the_cell's_moment_μB": 0, "highest_filled_orbital": {"eV": -0.02, "percent_on_the_guest": 7}, "lowest_empty_orbital": {"eV": 2.04, "percent_on_the_guest": 1}}}}}, "structure": {"host": {"relaxed_in": "r²SCAN+rVV10", "relaxed_by": "our DFT code", "cell": {"a": 6.082}, "sites": [["In", "4a", 0, 0, 0], ["As", "4c", 0.25, 0.25, 0.25]], "starting_structure": "a measured one from the Crystallography Open Database"}, "defect_in_r²SCAN+rVV10": {"supercell_vectors_Å": [[9.123, 0.0, -9.123], [0.0, 9.123, -9.123], [9.123, 9.123, 0.0]], "the_16_nearest_atoms_from_the_guest_by_charge_Å": {"0": [["As", 1.01, 2.11, -1.03], ["As", -2.12, -1.02, -1.03], ["As", 1.04, -1.01, 2.12], ["In", -0.55, -2.57, 0.57], ["In", -0.57, 0.57, -2.6], ["In", 2.6, 0.58, 0.55], ["As", -2.02, 2.01, 2.0], ["In", -0.51, 0.52, 3.57], ["In", -0.52, 3.58, 0.5], ["In", -3.59, 0.51, 0.5], ["In", 2.44, -2.43, -2.45], ["As", 0.97, -4.05, -0.98], ["As", 4.05, -0.97, -0.98], ["As", 0.96, -0.97, -4.06], ["As", -2.09, -4.02, 2.09], ["As", 4.03, 2.11, 2.09]]}}}, "notes": {"on all the methods": ["Charges from +4 to 0 were calculated, in a supercell of 54 atoms whose images lie 12.9 Å apart. There, at one mean-value k-point, away from Γ, VASP relaxed 57 defect structures with PBEsol, and then, with r²SCAN+rVV10, the best at each charge that the defect held. A relaxation stops, often at its first step in the second functional, once it is predicted to gain under 4 meV more in the first or 8 meV in the second (16 after its first step), and that gain is counted. One that runs out of steps may have up to 50 meV left. The size correction (after Kumagai and Oba) uses a static permittivity of 14.7, from our DFT code's perturbation theory with HSE06. Of the structures in PBEsol, 28 began from random places, at charges of +2, +1 and 0. Where PBEsol left other forms near the best there, the lowest few were relaxed in r²SCAN+rVV10 too. That stage, with its finds carried to nearby charges, lowered the first supercell's own state by 0.23 eV at +3 and 0.16 eV at +2. Since the first supercell's size can decide between close structures, one more of them, at a charge of 0, was relaxed in r²SCAN+rVV10 in a larger one too. No clearly lower state came of that.", "Only its likeliest places and some random ones were calculated, so a lower one may have been missed.", "A guest that takes a host atom's site, and leaves that atom between the others, can count as this defect too, but the search often misses such forms. The values aren't compared with those of the two as separate defects, which may cost less.", "Only the nearest neighbours are listed, so longer bonds may be left out.", "Every value leaves out spin–orbit coupling, which in r²SCAN+rVV10 narrows the host's gap by 0.11 eV (80%).", "The host was relaxed with its symmetry kept. On a coarser k-mesh that both codes took, VASP's gap with the supercell's PAW files differs from our DFT code's in HSE06 by −0.006 eV (−1.5%), and in DD-RSH-CAM by −0.042 eV (−7.8%). The conduction-band bottom is set by our DFT code's gap, so depths below it from VASP's cells would change by as much against VASP's own.", "DD-RSH-CAM's share of exact exchange comes from the electronic permittivity in HSE06, since r²SCAN nearly closes the gap, and wasn't made self-consistent. Fitted to the screening in the random-phase approximation on r²SCAN's bands, its inverse range is 1.17 Å⁻¹.", "Spin–orbit coupling closes the host's gap in r²SCAN, or nearly does, and may invert its bands, so that gap's change may understate how far the edges move.", "The search can still miss a lower structure. In 91 settled defects of a random sample, twelve further random starting structures at each charge that they held lowered the least energy at some Fermi level by over 0.1 eV in 11, in r²SCAN's first supercell. The median of those falls was 0.4 eV (17% of the gap), and the largest 1.9 eV. Counting unstable charges too, 27 of 424 states fell by over 0.1 eV. This record's values include no such further random structures.", "At a charge of +3 and +2, the stage with random starts replaced the search's earlier state, for a gain of under 0.5 eV. That earlier state didn't go on to any larger supercell or hybrid, where it could be the lower. ", "To scale any error here, 0.1 eV is 23% of this crystal's gap in HSE06. The tests and other runs of ours that the methods' notes cite mostly used earlier builds of the programs."], "on r²SCAN+rVV10": ["Aligned by the mean electrostatic potential, HSE06's valence-band top lies 0.16 eV below r²SCAN+rVV10's, and its conduction-band bottom 0.14 eV above r²SCAN+rVV10's, whose gap is 0.13 eV with the supercell's settings. Unless it is said below, a deep level stays put while those edges move, so its depth changes by that edge's shift.", "With r²SCAN+rVV10, VASP also relaxed the states that are stable or nearly so in a larger supercell, of 128 atoms whose images lie 17.2 Å apart, and corrected them likewise. That changed their energies by +0.13 eV at +2, +0.09 eV at +1 and +0.07 eV at 0. In that cell they and the perfect crystal were last relaxed with four k-points in place of one, which by itself changed their energies by up to 0.04 eV, except that a state with a trapped or a widely spread carrier kept one, and takes that change from a state without it. The results include those changes, while the structures are the first cell's. Any other charge takes the change of the nearest one that was repeated. Counting from the valence-band top, the first cell alone gave no level in the gap.", "The defect is neutral at every Fermi level, with no level in the gap. No positive state was found to be stable in the gap (though the crossing (+2/0) lies only 0.06 eV inside the valence band).", "At a charge of 0, it has 3 As at 2.56 Å and 3 In at 2.71 Å.", "From its element at 0 K, whatever else that would form, it costs 0.66 eV less.", "Where Pd has a partly filled d or f shell, its levels are less sure, since r²SCAN misplaces such a shell. No run was made at a negative charge, since the search stops where PBEsol shows no level of the defect's own for more electrons, so such a state isn't ruled out.", "These further numbers aren't settled. A state at a charge of +1 isn't counted, since a carrier is too loosely held for this method to be trusted on its energy. If it is counted, then by r²SCAN+rVV10's own states, at +4, +3, +2, +1 and 0, (+1/0) lies 0.00 eV above the valence-band top. A carrier in a wide orbital is counted from its band edge there, and moves with it from r²SCAN to HSE06. The energy of so spread a hole depends on the cell. At its one k-point, the perfect crystal's highest filled level lies 0.09 eV below the valence-band top.", "With the Fermi level at the valence-band top, the formation energy is 3.19 eV at a charge of +4. By these runs that charge is never stable, and in a larger cell the defect may not keep it.", "At a charge of +3 and +2, where it isn't stable, the last carriers may be the band's own, which only so small a cell holds near the defect.", "The chemical potentials rest on energies at 0 K in r²SCAN+rVV10, by our DFT code, of the elements, the host and any competing phases, each relaxed within its symmetry and searched for lower magnetic states in small cells. Those phases were picked from lists of known and predicted crystals by earlier calculations and learned potentials' estimates, so one may have been missed. Unmeasured cells that seem to be only the host with a little of the guest weren't counted."], "on HSE06": ["Our DFT code then relaxed the perfect cell and six of the defect's structures in HSE06, on the same lattice but without dispersion forces. The perfect cell's atoms hardly moved. The valence-band top is the perfect cell's highest level, moved by HSE06's step from its k-point to the true top, and the gap of 0.4 eV is HSE06's by our DFT code.", "At each structure's end our DFT code searched for a lower electronic state, with the net spin free. The atoms were held in that search, so it can miss a state that is lower only once they have moved. For the states that count it found none more than 0.03 eV lower.", "With r²SCAN+rVV10, VASP also relaxed the states that are stable or nearly so in a larger supercell, of 128 atoms whose images lie 17.2 Å apart, and corrected them likewise. That changed their energies by +0.13 eV at +2, +0.09 eV at +1 and +0.07 eV at 0. In that cell they and the perfect crystal were last relaxed with four k-points in place of one, which by itself changed their energies by up to 0.04 eV, except that a state with a trapped or a widely spread carrier kept one, and takes that change from a state without it. HSE06 wasn't run in that cell, and its energies at those charges are given the same changes. Any other charge takes the change of the nearest one that was repeated.", "As the Fermi level rises through the gap, the defect's charge goes from +1 to 0. (+1/0) lies 0.06 eV above the valence-band top and 0.36 eV below the conduction-band bottom. No negative state was found to be stable in the gap.", "Counting from the valence-band top, the study from r²SCAN+rVV10's energies, in the same gap, has no level in the gap.", "At a charge of +1, with one unpaired electron and 49% of the atoms' spin on one Pd and two As, it has 3 As at 2.55 Å and 3 In at 2.74 Å. At a charge of 0, it has 3 As at 2.57 Å and 3 In at 2.71 Å.", "In HSE06 some of the charge is in a band at a charge of +4, so that state is left out.", "The defect's own relaxation in HSE06 gained 0.02 eV at +3, 0.02 eV at +2, 0.02 eV at +1 and 0.01 eV at 0.", "Where Pd has a partly filled d or f shell, its levels are less sure, since its starting structures and spins come from semilocal functionals, and a hybrid too can misplace such a shell. No run was made at a negative charge, since the search stops where PBEsol shows no level of the defect's own for more electrons, so such a state isn't ruled out.", "The level (+1/0) lies so near the valence-band top that the charge +1 may not be stable."], "on DD-RSH-CAM": ["Our DFT code then relaxed the perfect cell and six of the defect's structures in DD-RSH-CAM, on the same lattice but without dispersion forces. The perfect cell's atoms hardly moved. The valence-band top is the perfect cell's highest level, moved by DD-RSH-CAM's step from its k-point to the true top, and the gap of 0.5 eV is DD-RSH-CAM's by our DFT code. DD-RSH-CAM's share of exact exchange falls from 100% at short range to 8% at long range, which is the inverse of the crystal's electronic permittivity, and is half way between at 0.4 Å.", "At each structure's end our DFT code searched for a lower electronic state, with the net spin free. The atoms were held in that search, so it can miss a state that is lower only once they have moved. For the states that count it found none more than 0.03 eV lower.", "With r²SCAN+rVV10, VASP also relaxed the states that are stable or nearly so in a larger supercell, of 128 atoms whose images lie 17.2 Å apart, and corrected them likewise. That changed their energies by +0.13 eV at +2, +0.09 eV at +1 and +0.07 eV at 0. In that cell they and the perfect crystal were last relaxed with four k-points in place of one, which by itself changed their energies by up to 0.04 eV, except that a state with a trapped or a widely spread carrier kept one, and takes that change from a state without it. DD-RSH-CAM wasn't run in that cell, and its energies at those charges are given the same changes. Any other charge takes the change of the nearest one that was repeated.", "As the Fermi level rises through the gap, the defect's charge goes from +1 to 0. (+1/0) lies 0.08 eV above the valence-band top and 0.45 eV below the conduction-band bottom. No negative state was found to be stable in the gap.", "Counting from the valence-band top, the study from r²SCAN+rVV10's energies, in HSE06's gap of 0.4 eV, has no level in the gap.", "At a charge of +1, with one unpaired electron and 46% of the atoms' spin on one Pd and two As, it has 3 As at 2.55 Å and 3 In at 2.74 Å. At a charge of 0, it has 3 As at 2.57 Å and 3 In at 2.71 Å.", "The defect's own relaxation in DD-RSH-CAM gained 0.01 eV at +4, 0.01 eV at +3, 0.01 eV at +2, 0.01 eV at +1 and 0.01 eV at 0.", "Where Pd has a partly filled d or f shell, its levels are less sure, since its starting structures and spins come from semilocal functionals, and a hybrid too can misplace such a shell. No run was made at a negative charge, since the search stops where PBEsol shows no level of the defect's own for more electrons, so such a state isn't ruled out.", "The level (+1/0) lies so near the valence-band top that the charge +1 may not be stable."]}, "run_times": ["HSE06 single point, with a search for lower states, in our DFT code (54 atoms): 13 s on one H200.", "HSE06 relaxation, with a search for lower states, in our DFT code, 7 runs (54 to 55 atoms): 10 to 29 s each on one H200.", "HSE06 band edges of the host in our DFT code (2 atoms): 17 s on 16 vCPUs (Intel Xeon).", "DD-RSH-CAM single point, with a search for lower states, in our DFT code (54 atoms): 30 s on one H200.", "DD-RSH-CAM relaxation, with a search for lower states, in our DFT code, 7 runs (54 to 55 atoms): 12 to 61 s each on one H200.", "DD-RSH-CAM band edges of the host in our DFT code (2 atoms): 13 s on 16 vCPUs (AMD EPYC).", "HSE06 single point of a reference in our DFT code (1 atoms): 12 s on 8 vCPUs (AMD EPYC).", "r²SCAN+rVV10 single point, with a search for lower states, in our DFT code, 2 runs (54 to 55 atoms): 44 to 56 s each on 8 vCPUs (AMD EPYC).", "r²SCAN+rVV10 single point of a reference in our DFT code (1 atoms): 4 s on 8 vCPUs (Intel Xeon)."]}